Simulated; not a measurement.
{"formula": "K2MnP2S6", "space_group": "P2_1/c", "property": "altermagnetism and spin splitting", "method": {"name": "r²SCAN+rVV10", "program": "dft", "known_error": "Its classing of a given order agreed with a second analysis for all 137 antiferromagnets in our tests, so it is as sure as the calculated order and structure."}, "notes": ["The remaining notes are on the crystal's structure and ground state.", "Without a U, the gap in r²SCAN+rVV10 of a compound with moments on an open d shell can be several times too narrow.", "r²SCAN+rVV10 can choose the wrong magnetic order, or give one to a crystal that really has none."], "values": {"is_altermagnet": false, "largest_spin_moment_within_a_sphere_μB": 4.38, "best_other_order_less_best_altermagnet_meV_per_magnetic_atom": -7.3}, "structure": {"cell": {"a": 6.158, "b": 12.076, "c": 8.488, "beta": 122.85}, "sites": [["K", "4e", 0.309, 0.1869, 0.5302], ["Mn", "2a", 0, 0, 0], ["P", "4e", 0.3476, 0.5364, 0.3634], ["S", "4e", 0.0645, 0.0791, 0.7427], ["S", "4e", 0.2145, 0.6701, 0.4305], ["S", "4e", 0.459, 0.0656, 0.263]], "relaxed_in": "r²SCAN+rVV10", "starting_structure": "a calculated one from the Materials Project"}, "ground_state": {"method": "r²SCAN+rVV10", "program": "dft", "energy_above_hull_meV_per_atom": 0, "magnetic_order": "antiferromagnetic"}, "notes_on_the_results": {"notes": ["In the calculated order, spins are opposed in all of the Mn–Mn pairs at 6.16 Å and in all at 7.30 Å. The real crystal's pattern can be another.", "It isn't an altermagnet, since a translation takes one spin's atoms to the other's, which makes the two spins' bands the same at every k-point. Of the orders that were searched, the best altermagnet lies 7.3 meV per Mn higher. That compares the best order of each sort on the structure and k-points of the search's rougher runs, and so leaves out what each gains by relaxing."]}}